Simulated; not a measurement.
{"formula": "PbBr2", "space_group": "Pnma", "property": "band gap under pressure", "method": {"name": "r²SCAN+rVV10, from cells of slightly less and more volume with the shape and atoms relaxed, at 0 K", "program": "dft", "known_error": "In our tests of r²SCAN on nine mostly stiff crystals without moments, the gap's dE/d ln V was on average 1.0 eV from the measured one and its dE/dP 7 meV per GPa, though a soft crystal's error per GPa can be many times that."}, "notes": ["The slopes leave out spin–orbit coupling, which can change them.", "The remaining notes are on the crystal's structure and ground state.", "Without spin–orbit coupling, the gap in r²SCAN+rVV10 of a halide of Tl or Pb is typically about 10% too narrow.", "With spin–orbit coupling a gap in r²SCAN+rVV10 is usually too narrow, so it needn't be nearer the real one than the gap without."], "caution": "Some of these results are doubtful; see the notes after them.", "values": {"gap_slope_with_pressure_meV_per_GPa": 26.8, "gap_slope_with_log_volume_eV": -0.71, "least_direct_gap_slope_with_log_volume_eV": -0.78, "hydrostatic_bulk_modulus_GPa": 26.5}, "structure": {"cell": {"a": 8.005, "b": 4.725, "c": 9.581}, "sites": [["Pb", "4c", 0.2344, 0.25, 0.0896], ["Br", "4c", 0.0172, 0.25, 0.8384], ["Br", "4c", 0.1419, 0.25, 0.4206]], "relaxed_in": "r²SCAN+rVV10", "starting_structure": "a calculated one from the Materials Project"}, "ground_state": {"method": "r²SCAN+rVV10", "program": "dft", "energy_above_hull_meV_per_atom": 0, "band_gap_eV": 3.54, "band_gap_with_spin_orbit_eV": 2.89, "magnetic_order": "none"}, "notes_on_the_results": {"notes": ["With 2% less and more volume (steps of 0.02 in ln V), and the shape and atoms relaxed, the pressure changes by +0.57 and −0.49 GPa, which is a bulk modulus of 26.5 GPa. Each 1% of volume changes a by 0.42%, b by 0.14% and c by 0.44%.", "The r²SCAN+rVV10 gap changes by +12 meV when squeezed and by −16 meV when stretched, so dE/d ln V is −0.71 eV and dE/dP is 26.8 meV per GPa.", "The least direct gap changes by +13 meV when squeezed and by −18 meV when stretched, so its dE/d ln V is −0.78 eV and its dE/dP is 29.6 meV per GPa.", "A slope of under 1 eV in the volume is within the method's error, so even its sign is unsure."]}, "run_times": {"this_property": ["r²SCAN+rVV10 relaxation in a fixed cell, 8 runs (12 atoms, 108 k-points): from 5 s (1 step) to 14 s (4 steps) on 16 vCPUs (AMD EPYC), summing to 87 s.", "r²SCAN+rVV10 single point with band energies, 3 runs (12 atoms, 45 k-points): from 5 s (bands at 57 k-points) to 7 s (bands at 32 k-points) on 16 vCPUs (AMD EPYC), summing to 18 s.", "Together these used 28 vCPU-minutes."]}}